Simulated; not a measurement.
{"formula": "Ca2NbN3", "space_group": "C2/c", "property": "elastic stiffness", "method": {"name": "r²SCAN, from the stresses under strains of about 1% with the atoms relaxed, at 0 K", "program": "dft", "known_error": "In our tests of r²SCAN on semiconductors and insulators without moments, the bulk modulus was typically 6% from the measured one (167 crystals), and the shear modulus 4%, mostly too high (57)."}, "notes": ["The constants are the independent ones, in Voigt's notation, with x along a and y in the plane of a and b.", "The first three moduli are a polycrystal's, as Hill's means of Reuss's and Voigt's bounds, and they give the sound speeds and the Debye temperature. The hydrostatic bulk modulus is a single crystal's, in the limit of zero pressure. The minimum conductivity is Cahill's estimate of what vibrations alone would carry in the same solid fully disordered, at high temperature, and isn't the crystal's.", "An elastically stable crystal can still have unstable vibrations.", "The remaining notes are on the crystal's structure and ground state.", "The gap in r²SCAN is typically 20 to 30% too narrow, by our tests."], "caution": "The crystal's structure or ground state is in some doubt; see the notes after the results.", "structure": {"cell": {"a": 10.573, "b": 5.133, "c": 6.346, "beta": 107.61}, "sites": [["Ca", "8f", 0.1718, 0.0009, 0.0862], ["Nb", "4e", 0, 0.4402, 0.25], ["N", "4e", 0, 0.0802, 0.25], ["N", "8f", 0.1414, 0.4968, 0.0698]], "relaxed_in": "r²SCAN", "starting_structure": "a calculated one from the Open Quantum Materials Database"}, "values": {"bulk_modulus_GPa": 122, "shear_modulus_GPa": 89.4, "young_modulus_GPa": 215, "poisson_ratio": 0.21, "elastically_stable": true, "elastic_constants_GPa": {"C11": 326, "C12": 73.1, "C13": 83.2, "C22": 116, "C23": 73.8, "C33": 343, "C44": 92.2, "C55": 115, "C66": 91.6, "C15": 7.0, "C25": 6.0, "C35": -15.7, "C46": -4.6}, "density_g_per_cm3": 4.35, "hydrostatic_bulk_modulus_GPa": 105, "bulk_modulus_bounds_GPa": [105, 138], "shear_modulus_bounds_GPa": [82.0, 96.7], "universal_anisotropy_index": 1.2, "bulk_over_shear_modulus": 1.36, "young_moduli_along_x_y_z_GPa": [275, 89.4, 287], "linear_compressibilities_along_x_y_z_per_TPa": [1.18, 7.24, 1.06], "longitudinal_sound_speed_km_per_s": 7.44, "transverse_sound_speed_km_per_s": 4.53, "mean_sound_speed_km_per_s": 5.01, "debye_temperature_K": 623, "minimum_lattice_thermal_conductivity_W_per_m_K": 1.6}, "ground_state": {"method": "r²SCAN", "program": "dft", "energy_above_hull_meV_per_atom": 10, "magnetic_order": "none"}, "notes_on_the_results": {"notes": ["The remaining notes are on the crystal's structure and ground state.", "The crystal lies 10 meV per atom above another structure of this formula, one from our own calculations in space group Cc."]}, "run_times": {"this_property": ["r²SCAN relaxation in a fixed cell for the elastic constants, 8 runs (12 atoms, 120 k-points): from 8 s to 13 s (both of those: 5 steps) on 16 vCPUs (AMD EPYC), summing to 85 s."]}}